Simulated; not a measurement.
{"formula": "WMo2Cr", "space_group": "P4/mmm", "property": "Bader charges", "method": {"name": "r²SCAN, with Bader's analysis of the density", "program": "our DFT code", "known_error": "In our tests on over 100 crystals, our DFT code's and VASP's mean charges of an element differed by 0.01 e in the median, and by about 0.3 e at most, in perchlorates, where our DFT code's match a calculation with all the electrons."}, "notes": ["A Bader charge is not an oxidation state: in a salt it's usually smaller, and in an alloy it also counts how the atoms share the space.", "Our own script averages the atoms' charges, and gives any maximum of the density on a bond between two like atoms of a non-metal or metalloid to those atoms.", "Electrons between the atoms, as in an electride, count as an atom's unless the density has a maximum there.", "The values leave out spin–orbit coupling.", "The remaining notes are on the crystal's structure and ground state.", "r²SCAN puts the magnetic metals Cr, Fe and Co too low in energy beside many of their compounds, so one that has been made can seem unstable, most of all where that element is among its competing phases.", "r²SCAN can give a metal moments that are too large, or that the real one lacks, and can choose the wrong order."], "values": {"mean_charges_e": {"W": -0.13, "Mo": -0.05, "Cr": 0.24}, "mean_basin_volumes_Å3": {"W": 16.3, "Mo": 15.6, "Cr": 11.7}}, "structure": {"cell": {"a": 3.096, "c": 6.171}, "sites": [["W", "1a", 0, 0, 0], ["Mo", "2h", 0.5, 0.5, 0.2581], ["Cr", "1b", 0, 0, 0.5]], "relaxed_in": "r²SCAN", "starting_structure": "a calculated one from the Alexandria database"}, "ground_state": {"method": "r²SCAN", "program": "our DFT code", "energy_above_hull_meV_per_atom": 128, "magnetic_order": "ferromagnetic"}, "run_times": {"this_property": ["Our DFT code, r²SCAN single point with Bader charges (4 atoms, 3,584 k-points, spin-polarised): 3.3 min on 4 vCPUs (Intel Xeon)."]}}